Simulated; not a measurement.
{"formula": "Hf8Zr3", "space_group": "R-3m", "property": "plasma frequency and Fermi velocity", "method": {"name": "r²SCAN", "program": "The DFT code and BoltzTraP2 26.3.1", "known_error": "In our tests on 28 metals, its plasma frequencies missed the measured ones by 13% in the median and were mostly too high, most of all in the magnets Fe and FeSn, at 1.7 and 2.6 times the measured."}, "notes": ["BoltzTraP2 interpolated the bands from 5014 irreducible k-points. The sums over the Fermi surface are at 300 K, without spin–orbit coupling. The plasma frequency is Drude's, unscreened. All electrons are taken to have one mean free path λ, which isn't calculated. Correlations that make electrons heavier are left out."], "structure": {"cell": {"a": 3.176, "c": 85.64}, "sites": [["Hf", "6c", 0, 0, 0.0916], ["Hf", "6c", 0, 0, 0.1816], ["Hf", "6c", 0, 0, 0.3638], ["Hf", "6c", 0, 0, 0.4548], ["Zr", "3a", 0, 0, 0], ["Zr", "6c", 0, 0, 0.2725]], "relaxed_in": "r²SCAN", "starting_structure": "a calculated one from the Alexandria database"}, "values": {"plasma_frequency_eV": 5.47, "rms_fermi_velocity_1e5_m_per_s": 4.34, "resistivity_times_mean_free_path_1e-16_ohm_m2": 7.61, "lowest_plasma_frequency_eV": 4.98, "highest_plasma_frequency_eV": 5.7, "resistivity_times_mean_free_path_along_best_axis_1e-16_ohm_m2": 6.89, "resistivity_times_mean_free_path_along_worst_axis_1e-16_ohm_m2": 9.63}, "ground_state": {"method": "r²SCAN", "program": "dft", "energy_above_hull_meV_per_atom": 98, "magnetic_order": "none"}, "notes_on_the_results": {"notes": ["The plasma frequency is 5.70 eV in the ab plane and 4.98 along c, with a root mean square of 5.47. On their own k-mesh, these sums have 1.38 states per eV and atom at the Fermi level.", "The resistivity times λ is 6.89 × 10⁻¹⁶ Ω m² in the ab plane and 9.63 along c, with a harmonic mean of 7.61."]}, "run_times": {"this_property": ["r²SCAN single point with band energies (11 atoms, 196 k-points, bands at 40 k-points): 33 s on 4 vCPUs (Intel Xeon).", "r²SCAN single point with band energies, 15 runs (11 atoms, 196 k-points): from 23 s (bands at 256 k-points) to 2.6 min (bands at 1,003 k-points) on 16 vCPUs (Intel Xeon), summing to 18 min.", "BoltzTraP2, band interpolation and Boltzmann transport, 5 runs (11 atoms, 22 bands): from 4 s (40 irreducible k-points) to 26 s (1,740 irreducible k-points) on 4 vCPUs (AMD EPYC), summing to 49 s.", "BoltzTraP2, band interpolation and Boltzmann transport (11 atoms, 22 bands, 5,014 irreducible k-points): 1.9 min on 32 vCPUs (Intel Xeon).", "Together these used 6.0 vCPU-hours."]}}